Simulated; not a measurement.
{"material": "amorphous Ta₅₁Cu₂₇N₂₂", "nominal_atomic_percent": {"Cu": 27.0, "N": 22.0, "Ta": 51.0}, "how_its_cells_were_made": "The learned potential PET-MAD-S 1.6 cooled 6 melts of about 100 atoms (starting temperature 3800 to 4300 K) at 84 to 95 K/ps, with its pressure corrected to DFT's, to 45% of their starting temperature, and then to 300 K in a few ps. VASP, in r²SCAN at one k-point, without spin, then relaxed each glass's atoms and volume at 0 K. Springs keep nitrogen atoms from pairing while a cell is hot, so a real melt might lose that nitrogen as gas. So fast a quench leaves more disorder than a real glass has, and the composition may really crystallise or unmix.", "cell": "Number 1 of 6. One cell's values scatter about the glass's.", "atoms_in_the_cell": {"Cu": 27, "N": 22, "Ta": 51}, "structure": {"method": "A learned potential's quench, relaxed in r²SCAN by VASP.", "cubic_cell_side_angstrom": 11.159, "positions_angstrom": {"Cu": [[8.15, 5.61, 4.89], [0.18, 6.39, 2.74], [6.42, 7.39, 5.8], [8.85, 3.26, 0.04], [1.23, 6.29, 4.99], [10.97, 4.48, 10.36], [1.92, 3.01, 0.63], [2.22, 1.23, 8.45], [10.75, 3.81, 1.6], [1.42, 5.94, 9.57], [0.01, 3.36, 7.94], [3.28, 7.28, 8.84], [6.7, 2.37, 6.46], [8.45, 7.04, 7.09], [1.42, 5.38, 0.89], [6.93, 9.58, 5.04], [5.08, 8.22, 3.73], [9.94, 2.67, 3.63], [1.98, 3.47, 9.35], [3.69, 0.69, 6.45], [0.56, 8.63, 4.43], [9.82, 7.23, 4.74], [10.58, 5.71, 6.7], [2.91, 8.47, 4.64], [7.5, 7.61, 3.61], [10.47, 4.84, 4.25], [4.66, 9.56, 6.04]], "N": [[0.07, 0.05, 6.61], [1.31, 1.68, 3.91], [3.49, 5.02, 3.62], [8.05, 6.29, 0.65], [6.38, 4.18, 2.15], [2.54, 8.01, 1.13], [4.07, 2.36, 3.47], [9.87, 8.66, 1.26], [5.75, 6.88, 10.27], [10.67, 10.8, 2.33], [4.58, 10.82, 3.07], [6.99, 4.86, 8.98], [5.85, 9.46, 0.73], [7.32, 0.29, 0.78], [10.03, 0.16, 9.34], [2.28, 10.87, 1.81], [2.14, 3.75, 5.47], [5.36, 10.03, 8.92], [4.27, 4.74, 7.01], [4.42, 4.65, 11.0], [8.35, 10.69, 6.84], [7.07, 1.37, 3.19]], "Ta": [[1.21, 1.99, 5.97], [5.55, 11.14, 10.62], [6.56, 2.25, 1.18], [0.45, 10.24, 8.56], [0.74, 1.25, 1.94], [10.55, 10.28, 0.0], [1.7, 3.78, 3.49], [2.68, 0.05, 3.9], [3.93, 1.3, 1.75], [9.21, 3.42, 6.05], [6.5, 0.02, 7.61], [9.69, 1.13, 7.46], [6.56, 4.85, 0.02], [5.64, 5.65, 3.6], [11.07, 1.9, 10.24], [6.77, 2.69, 9.13], [7.82, 6.95, 9.77], [5.72, 8.11, 8.36], [4.81, 5.21, 9.01], [8.59, 9.54, 8.76], [1.39, 7.71, 7.19], [9.03, 0.92, 2.03], [4.34, 2.7, 7.76], [7.11, 3.28, 4.03], [5.37, 0.9, 4.61], [3.88, 6.66, 0.2], [8.22, 0.64, 4.93], [6.5, 4.95, 6.79], [10.87, 0.2, 4.43], [1.83, 10.18, 6.21], [8.35, 0.84, 10.28], [1.59, 8.4, 10.43], [4.28, 3.61, 5.08], [6.58, 10.54, 2.51], [6.31, 7.5, 1.23], [3.36, 9.97, 8.63], [3.96, 9.5, 1.51], [8.43, 5.03, 2.25], [4.03, 6.77, 6.33], [0.88, 9.05, 1.94], [2.1, 4.84, 7.15], [10.13, 6.83, 0.47], [4.2, 4.16, 1.83], [10.39, 7.47, 8.87], [9.88, 9.44, 6.2], [2.2, 0.11, 10.85], [8.03, 9.38, 0.45], [4.21, 2.66, 10.44], [2.78, 6.76, 2.84], [9.29, 9.35, 3.18], [8.99, 4.51, 8.66]]}}, "density": {"method": "The volume that VASP's r²SCAN gave after the learned potential's quench.", "known_error": "Against 31 measured amorphous metals it was 3% high on average, and its root-mean-square error in a change was 9%.", "g_per_cm3": 13.4}, "resistivity": {"method": "Calculated by the Kubo–Greenwood formula, in r²SCAN without spin, by our plane-wave PAW DFT code, at 500 eV on a shifted 3×3×3 mesh. The formula's delta function is broadened to a half-width of 0.1 eV at 1/e of its height. The conductivity is averaged over the axes. The structure is VASP's relaxed one, with no thermal motion, so the temperature enters only by the Fermi function. Spin–orbit coupling, localisation beyond the cell, and a real sample's impurities, voids and surfaces are left out.", "known_error": "It narrowly missed our bar on 93 measured amorphous metals with under 40% of Mn, Fe and Co. It was about 10% low on average, and the root-mean-square error of the logarithm was 26% (32% among films), against 53% for one constant. By a split made afterwards, the 71 that are based on transition metals give 21% against 28%, with 83% of clearly different pairs in the right order, where our bar is 85%. All ten that measure over 300 µΩ cm came out at 0.4 to 0.7 of that. Only one of the 93 held nitrogen, and none was a boride or phosphide of an early transition metal.", "cautions": ["Some of these results are doubtful; see the notes after them."], "at_300_k_microohm_cm": 209.0, "at_other_broadenings_microohm_cm": {"0.05 eV": 222.0, "0.2 eV": 195.0, "0.4 eV": 189.0}, "notes_on_the_results": {"cautions": ["In this cell, the program found no broadening at which the conductivity is level at 300 K.", "The ten checked alloys that were calculated at over 200 µΩ cm came out at 0.5 to 1.4 of their measured values, and mostly too low."]}}, "density_of_states": {"method": "Our sums over the same levels, in r²SCAN without spin, by our plane-wave PAW DFT code, each broadened by exp(−x²/s²) with s = 0.15 eV, and counting both spins.", "known_error": "It wasn't checked against measurements. A measured Sommerfeld coefficient is larger than the bare one, by the electrons' coupling to vibrations and spins.", "at_the_fermi_level_per_ev_and_atom": 0.46}, "run_times": ["r²SCAN ground state and Kubo–Greenwood sums in our DFT code (100 atoms): 282 s on 16 vCPUs (AMD EPYC)."]}